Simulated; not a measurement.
{"series": "MoBr3* → MoBr2* + Br* on Mo₃Si(110)", "what_changes": "the layer that covers the face", "about": "These values are gathered from the members' own records, and the series may have further members that aren't given here. A pair of members is compared in the methods that have both. The methods disagree on it if two put it in opposite orders, each by more than any stated margin, and it's otherwise too close to tell if one is within that margin. Signs are counted likewise. A percentage is null where the mean size is within the margin. Agreement between methods doesn't show that they're right.", "quantities": [{"quantity": "the top above the reactants, in eV", "methods_and_checks": ["Plane-wave PAW DFT. rev-vdW-DF2 made the structures and vibrations, from starts that learned potentials proposed, and r²SCAN+rVV10, optB88-vdW and RPBE are single points on those structures. optB88-vdW is close kin to rev-vdW-DF2, so their agreement shows little. RPBE has no dispersion, so it binds large fragments too weakly, to the slab and to each other. A star marks what is adsorbed. Energies are electronic, with no zero-point energy unless they say so. PET-MAD ran with D3 dispersion. A covered cell keeps its whole layer, and no barrier to getting through that is counted. Against 15 barriers of small molecules on Ru, Rh, Ir and NiAl, derived from measurements (three are those of functionals that match molecular beams, one of them RPBE), the mean absolute error was 0.41 eV (46% of the mean size) in rev-vdW-DF2, 0.50 (55%) in r²SCAN+rVV10, 0.35 (39%) in optB88-vdW and 0.16 (18%) in RPBE. On average rev-vdW-DF2 put the 7 from the gas 0.56 eV (77%) too low, the 5 splittings on the surface 0.29 eV (31%) too low and the 3 recombinations 0.28 eV (22%) too high. In rev-vdW-DF2, 29 differences between them of over 0.2 eV (0.87 on average) were 58% off, and 86% had the right sign. So rev-vdW-DF2 missed our pass mark (0.2 eV and 25%, with differences under 50% off and 85% right in sign). RPBE met it. Trends between faces are barely tested. No measured case had a halogen, a precursor or a large ligand, or was on Mo or a silicide. That check is of clean faces. Among spectators only two values were checked, water's binding among O on Ru and CO's barrier to burning among O on Rh (with 0.44 of a layer, against the measured 0.5), and the mean absolute error was 0.18 eV (20% of the mean size) in rev-vdW-DF2, 0.33 (37%) in r²SCAN+rVV10, 0.18 (21%) in optB88-vdW and 0.27 (30%) in RPBE. These are too few for a pass."], "members": [{"member": "none", "rev-vdW-DF2": 0.18, "r²SCAN+rVV10": 0.22, "optB88-vdW": 0.16, "RPBE": 0.12}, {"member": "Si*, 24 in the cell, or 17.7 a nm²", "note": "Its own record lists doubts.", "rev-vdW-DF2": 0.14, "r²SCAN+rVV10": 0.09, "optB88-vdW": 0.14, "RPBE": 0.01}], "agreement": {"margin": 0.05, "all methods but RPBE": {"on_each_member's_sign": {"agree": 2, "disagree": 0}, "on_each_pair's_order": {"agree": 0, "disagree": 0, "too_close_to_tell": 1}}, "all methods": {"on_each_member's_sign": {"agree": 1, "disagree": 0, "too_close_to_tell": 1}, "on_each_pair's_order": {"agree": 0, "disagree": 0, "too_close_to_tell": 1}}, "r²SCAN+rVV10 against rev-vdW-DF2": {"on_each_member's_sign": {"agree": 2, "disagree": 0}, "on_each_pair's_order": {"agree": 0, "disagree": 0, "too_close_to_tell": 1}, "mean_difference": -0.005, "mean_absolute_difference_as_percent_of_the_mean_size": 28.1, "mean_absolute_difference_in_changes_between_members_as_percent_of_their_mean_size": null}, "optB88-vdW against rev-vdW-DF2": {"on_each_member's_sign": {"agree": 2, "disagree": 0}, "on_each_pair's_order": {"agree": 0, "disagree": 0, "too_close_to_tell": 1}, "mean_difference": -0.01, "mean_absolute_difference_as_percent_of_the_mean_size": 6.2, "mean_absolute_difference_in_changes_between_members_as_percent_of_their_mean_size": null}, "RPBE against rev-vdW-DF2": {"on_each_member's_sign": {"agree": 1, "disagree": 0, "too_close_to_tell": 1}, "on_each_pair's_order": {"agree": 0, "disagree": 0, "too_close_to_tell": 1}, "mean_difference": -0.095, "mean_absolute_difference_as_percent_of_the_mean_size": 59.4, "mean_absolute_difference_in_changes_between_members_as_percent_of_their_mean_size": null}}}]}